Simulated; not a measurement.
{"formula": "BaLa2PtO5", "space_group": "P4/mbm", "property": "point defect", "of": {"defect": "F on O's site", "site": ["O", "2b", 0, 0, 0.5]}, "method": {"name": "r²SCAN supercell at one k-point, searched from several starting structures in PBEsol, corrected for its size, and set against HSE06's band edges", "program": "VASP 6.6.1, with our DFT code for the band edges and the permittivity, and pydefect 0.10.1 for the correction", "known_error": "Twenty donors' levels were 0.15 eV from measured ones on average, but the seven deeper than 0.1 eV were 0.4 off and the worst 1.4; formation energies were 0.5 eV off for Schottky and Frenkel pairs, nearly all in halides, and a like calculation of neutral oxygen vacancies was 0.8 eV off."}, "notes": ["Charges from +1 to −1 were calculated, in a supercell of 72 atoms whose images lie 11.4 Å apart. There, at one mean-value k-point, away from Γ, VASP relaxed twelve defect structures with PBEsol, and then, with r²SCAN, the best at each charge that the defect held. A relaxation stops, often at its first step in the second functional, once it is predicted to gain under 4 meV more in the first or 8 meV in the second, and that gain is counted. One that runs out of steps may have up to 50 meV left. The size correction (after Kumagai and Oba) uses a static permittivity of 27 to 31 by axis. Of two sites it is on the one that is lowest at a charge of +1, by 1.19 eV in PBEsol. Its other charges were started only there, and on another site its levels may differ.", "Only the nearest neighbours are listed, so longer bonds may be left out. In such a compound of Pt, HSE06's gap may be too wide as well as too narrow, and the levels' depths err with it. The edges' error also passes into the formation energies of charged states, and of those with a shallow or localised carrier.", "The remaining notes are on the crystal's structure and ground state.", "In our tests on compounds of Rh, Ir, Pd, Pt or Au with oxygen or a halogen, the gap in r²SCAN was typically 30 to 50% narrower than HSE06's, which may itself be too wide.", "With spin–orbit coupling a gap in r²SCAN is usually too narrow, so it needn't be nearer the real one than the gap without."], "caution": "Some of these results are doubtful; see the notes after them.", "structure": {"cell": {"a": 6.908, "c": 5.945}, "sites": [["Ba", "2a", 0, 0, 0], ["La", "4h", 0.1753, 0.6753, 0.5], ["Pt", "2d", 0, 0.5, 0], ["O", "2b", 0, 0, 0.5], ["O", "8k", 0.3586, 0.8586, 0.2464]], "relaxed_in": "r²SCAN", "starting_structure": "a measured one from the Crystallography Open Database"}, "values": {"host_band_gap_eV": 3.67, "stable_charges": [1, 0, -1], "transition_levels": [{"charges": "+1/0", "above_valence_band_eV": null, "below_conduction_band_eV": null}, {"charges": "0/-1", "above_valence_band_eV": null, "below_conduction_band_eV": null}], "formation_energy_with_fermi_level_at_valence_band_top_eV": {"+1": -0.86, "0": null, "-1": 5.28}, "formation_energy_with_fermi_level_in_mid_gap_eV": 0.97, "growth_for_these_energies": {"favours_the_defect": "most", "chemical_potentials_from_elements_at_0_K_eV": {"F": -4.12, "O": -1.7}, "in_equilibrium_with": ["elemental Pt", "solid BaF₂ from the Materials Project", "solid La₂O₃ from the Materials Project"]}, "unpaired_electrons": {"+1": 0, "0": 1, "-1": 0}}, "ground_state": {"method": "r²SCAN", "program": "our DFT code", "energy_above_hull_meV_per_atom": 0, "magnetic_order": "none"}, "notes_on_the_results": {"notes": ["Aligned by the mean electrostatic potential, HSE06's valence-band top lies 0.78 eV below r²SCAN's, and its conduction-band bottom 0.19 eV above r²SCAN's, whose gap is 2.70 eV with the supercell's settings. These values leave out spin–orbit coupling, which narrows the ground state's gap by 0.14 eV. Unless it is said below, a deep level stays put while those edges move, so its depth changes by that edge's shift.", "The charges' crossing (+1/−1) lies 3.07 eV above the valence-band top.", "At a charge of +1, it has 4 La at 2.64 Å, 8 O at 3.00 Å and 2 Ba at 3.03 Å, where O had 4 La at 2.55 Å, 2 Ba at 2.97 Å and 8 O at 3.06 Å. At a charge of −1, it has 4 La at 2.56 to 2.74 Å, 8 O at 2.66 to 3.17 Å and 1 Ba at 2.76 Å, where O had 4 La at 2.55 Å, 2 Ba at 2.97 Å and 8 O at 3.06 Å (of which 1 Ba is now 3.33 Å away), and lies 0.4 Å off the site, and one O atom has moved 0.7 Å towards the defect's site. At a charge of 0 the defect has the localised electron. 56% of its orbital is on one Pt, with 21% in all on two O nearby. The Pt's 4 bonds to O, of 2.02 Å, lengthen by between 0.08 and 0.18 Å.", "The following capture's numbers are only for information, and aren't settled, since the energy of one of its two charges isn't. At a charge of 0 the defect can capture a hole from the valence-band top, which frees 2.86 eV. The atoms then move, by 2.5 amu^½ Å in mass-weighted distance, and give 1.16 eV to phonons, so the emission peaks at 1.70 eV. Of that relaxation, 0.25 eV is the correction for the cell's size, mostly for the ions' polarisation beyond it. The motion and its forces are only those within the cell. By the forces that set off that motion, the phonons' mean energy is 64 meV, and so the Huang–Rhys factor is 18. That makes the band 0.64 eV wide at half its height in the cold, and 0.70 eV at 300 K. The two states' parabolas cross 0.62 eV up, which is the classical barrier to capture without light. Any error in HSE06's gap passes into these energies.", "Much of the conduction-band bottom lies on La, whose 4f levels r²SCAN misplaces, so the defect's levels are less sure than usual. At a charge of −1 the extra electrons spread widely from each of the search's usual starting structures that settled in PBEsol, whose conduction band lies too low. So four distorted starting structures were relaxed again at a k-point where that band lies 0.27 eV higher. The lowest structure that kept those electrons localised was relaxed in r²SCAN at the usual k-point, and kept them there too.", "An electron traps itself beside it by 0.81 eV, and in the perfect crystal by 0.69 eV, so the defect hardly binds it, and the energy and levels at a charge of 0 aren't counted.", "These numbers aren't settled, and are only for information. With the Fermi level at the valence-band top, the formation energy came out at 2.00 eV at a charge of 0. A localised carrier's energy is from an orbital of the distorted cell without it, and moves with its band edge from r²SCAN to HSE06. Counted from the valence-band top, the runs put the level (+1/0) at 2.86 eV and the level (0/−1) at 3.28 eV.", "F₂ and O₂ are taken as no richer than at 1000 K and 1 bar, and all else is at 0 K. With the Fermi level less than 0.86 eV above the valence-band top its energy is below zero, so it would form until it had pushed the Fermi level back."]}, "run_times": {"this_property": ["Our DFT code, r²SCAN single point (18 atoms, 36 k-points): 10 s on 4 vCPUs (AMD EPYC).", "Our DFT code, HSE06 single point with band energies (18 atoms, 36 k-points, bands at 4 k-points): 2.1 min on 16 vCPUs (AMD EPYC).", "Our DFT code, r²SCAN single point with band energies (18 atoms, 5×5×5 k-mesh, bands at 4 k-points): 15 s on 4 vCPUs (AMD EPYC).", "Our DFT code, r²SCAN DFPT Γ-point phonons, permittivity and Born charges with their ground state (18 atoms, 36 k-points, further k-points of its own for the field's response): 43 s on 16 vCPUs (AMD EPYC).", "pydefect, finite-size charge corrections, 16 runs: 2 to 3 s each on 4 vCPUs (AMD EPYC), summing to 39 s.", "Its runs, timed or not, include those on the perfect crystal, and any on an element, but not those behind its hull of competing phases."]}}